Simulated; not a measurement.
{"property": "hyperfine couplings of a paramagnetic defect, as ESR and ENDOR would see them", "host": "rutile TiO₂", "formula": "TiO2", "defect": "Rh on a site of Ti", "symbol": "Rh_Ti", "charge": 0, "spin_S": "1/2", "method": "Every coupling is calculated by DFT, and not measured, in the plane-wave PAW program VASP 6.6.1 (a patched build), with the tensors as in Szász, Hornos, Marsman and Gali (Phys. Rev. B 88, 075202). Each is under its method's name: the screened hybrid HSE06; DD-PBE0, an unscreened hybrid with a share of 1/ε∞ = 0.143 of exact exchange (with ε∞ from r²SCAN in our DFT code); the meta-GGA r²SCAN; or the GGA PBEsol. With less exact exchange a trapped carrier tends to spread further. The cell has 144 sites, on r²SCAN's lattice from our DFT code, with the Γ point alone, a cutoff of 400 eV and the PAW files O, Rh_sv_GW and Ti_sv. The starting structure and the spin came from an earlier search over sites, shapes and spins, in r²SCAN and HSE06 in our DFT code. HSE06 relaxed it at that spin, aiming at forces under 0.05 eV/Å. Each method was then made self-consistent at that one structure and spin, from HSE06's orbitals. The contact term includes VASP's perturbative term for the core's polarisation at O, Rh and Ti, which VASP finds with a GGA's potential in every method. The calculation is scalar-relativistic, with no spin–orbit coupling, and so has no g shift and no orbital term. It has no vibrations either. Nuclear spins, moments and abundances are from EasySpin's table, after Stone (IAEA INDC(NDS)-0658 and 0650).", "lab_check": "For transition-metal guests' own nuclei, the method missed its check against 28 measured couplings: HSE06's median error in a coupling's size was 39%, with 8 within 30%. DD-PBE0's was 39%, r²SCAN's 51% and PBEsol's 48%. Even the 16 d³ and d⁵ ions of V to Fe, which have little orbital moment, were all too small in size in HSE06, by 30 to 57%. The 5 d⁷ and d⁸ ions of Co, Ni and Cu, whose orbital term is left out, were all too large, by 15 to 216%. For nuclei other than transition-metal guests' own, the method passed its check against 73 measured couplings of 45 centres: HSE06's median error in a coupling's size was 7%, with 65 within 30%. DD-PBE0's was 7%, r²SCAN's 10% and PBEsol's 19%. HSE06's median error in 16 measured quadrupole couplings' sizes was 8%, and 58 of 71 centres had the point group of their source's model. Signs weren't checked, and many of the measured values were read from abstracts or from others' tables. Another 8 measured centres have no finished calculation.", "known_error": "In tests in HSE06 on a few centres, the largest coupling of the atom with the most spin changed by up to 7% in a cell twice as large (5 centres, in SiC, AlN, Si₃N₄ and HfO₂), by up to 3% with a higher cutoff and finer grids (9 centres), and by under 1% when relaxed further (10). In the first two of those tests, weaker couplings changed by up to 11% and 6%. All of those were at the Γ point. For five more centres in smaller cells of InGaZnO₄, In₂O₃ and ZnO, three of them at a mean-value point, the higher cutoff and finer grids changed none by over 4%. In narrower gaps the spin reaches further, and the errors are larger: for Se⁺ in Si, in PBEsol, 512 sites on a mesh changed the nearest Si's coupling by about 20%, and a weaker one by over a factor of two. Each PAW file was tested on a few small radicals or free ions, against all-electron X2C in PySCF in the same functional, with the coupling's operator by our own code. Each isotope below has VASP's error in a for the worst test with s-like spin, and for the worst with pure p or d spin, whose a comes from polarisation alone, where there was such a test. Those errors are percentages of the all-electron HSE06 value, and a positive one lies on the side away from zero. With p or d spin, much of r²SCAN's and PBEsol's difference from HSE06 in a is this error in the core's treatment, so b and the atoms' spins compare the functionals more fairly. The field gradients weren't tested in that way. Quadrupole couplings of B, Zn, Ga, Ge and In may be somewhat off. Searching 47 defects again, with three times the random moves, found a state that was over 0.1 eV lower at 5 of their 154 stable charges (3%), all in oxides.", "definitions": "Couplings are for H = S·A·I, with the state's whole spin S, and include the sign of the isotope's magnetic moment. The isotropic part a is the contact term. The axial part b is half of the dipolar principal value of largest size, so an axial tensor has a + 2b along its axis and a − b across it. At g = 2, 28.0 MHz splits a line by 1 mT. Vzz is the electric field gradient's principal value of largest size, and η is |Vxx − Vyy|/|Vzz|. In the methods other than HSE06, b and Vzz are from the principal values whose axes lie nearest to HSE06's. An atom's spin is the net spin, in electrons, of all the space that is nearer to it than to any other atom, so a vacancy's is shared among its neighbours. The parts by angular momentum are those within its PAW sphere, which misses much of a diffuse orbital and can take in some of a neighbour's. Places are in Å from the defect's middle. They and the axes are in the Cartesian frame of the primitive cell below. A small v is a vacancy.", "notes": ["Spin lies in the d shell of Rh. Except in high-spin d⁵ and octahedral d³, the missing orbital term can change its couplings by up to a factor of three, or even their sign."], "structure_in_HSE06": {"in_words": "One Rh lies on a 6-fold site of Ti, with 6 O at 1.95 to 2.00 Å.", "atoms_as_element_x_y_z_spin": ["Rh 0.00 0.00 0.00 0.67", "O 1.38 1.38 0.00 0.10", "O -1.38 -1.38 0.00 0.10", "O -0.91 0.91 -1.51 0.04", "O 0.91 -0.91 1.51 0.04", "O 0.92 -0.92 -1.53 0.01", "O -0.92 0.92 1.53 0.01"]}, "spin_on_all_atoms_by_element": {"HSE06": {"O": 0.35, "Rh": 0.67, "Ti": -0.02}, "DD-PBE0": {"O": 0.4, "Rh": 0.61, "Ti": -0.01}, "r²SCAN": {"O": 0.43, "Rh": 0.59, "Ti": -0.02}, "PBEsol": {"O": 0.48, "Rh": 0.52, "Ti": 0.0}}, "isotopes": {"¹⁰³Rh": {"I": "1/2", "γ/2π_MHz/T": -1.348, "natural_abundance_percent": 100.0, "tests_on_radicals": {"with pure d spin": {"all_electron_a_in_HSE06_MHz": 95.3, "VASP's_error_percent": {"HSE06": 2, "r²SCAN": 7, "PBEsol": 1}}}}, "¹⁷O": {"I": "5/2", "γ/2π_MHz/T": -5.774, "Q_barn": -0.0256, "natural_abundance_percent": 0.038, "tests_on_radicals": {"with s-like spin": {"all_electron_a_in_HSE06_MHz": -275, "VASP's_error_percent": {"HSE06": 3, "r²SCAN": 15, "PBEsol": 6}}, "with pure p spin": {"all_electron_a_in_HSE06_MHz": -58.8, "VASP's_error_percent": {"HSE06": 5, "r²SCAN": 69, "PBEsol": 19}}, "VASP's_error_in_b_in_HSE06_percent": 2}}, "⁴⁷Ti": {"I": "5/2", "γ/2π_MHz/T": -2.404, "Q_barn": 0.302, "natural_abundance_percent": 7.44, "tests_on_radicals": {"with pure d spin": {"all_electron_a_in_HSE06_MHz": 54.8, "VASP's_error_percent": {"HSE06": 21, "r²SCAN": -7}}, "with s-like spin": {"all_electron_a_in_HSE06_MHz": -40.1, "VASP's_error_percent": {"HSE06": -18, "r²SCAN": 28, "PBEsol": -20}}, "VASP's_error_in_b_in_HSE06_percent": 6}}}, "about_the_shells": "No symmetry was imposed on the runs. The approximate point group has those of the crystal's operations that keep the nearby atoms within 0.07 Å (0.2 Å in a flexible network, if its bonds match), and the main spins and their couplings within 15%, in HSE06 or on a mesh if one was run. Spins and tensors are averaged over it, since the supercell and its k-point often have less symmetry than the defect. Where they split like nuclei by more than that, the group found is too low. A shell is the nuclei of one element that lie about as far from the defect's middle and whose principal values match within about 5% of the largest, by symmetry or by chance. Its values are their mean, and its place, neighbours and axis are those of one of them. Only the defect's own atoms, those with the most spin and the most strongly coupled are given, and none that lies nearly as close to the defect's image in the next cell. The values are for one frozen structure, whose spin can be gathered on fewer atoms than ESR finds. A real centre that hops or tunnels between like distortions shows their average, and one on another of the host's sites may differ.", "approximate_point_group": "C2h", "shells": [{"nucleus": "¹⁰³Rh", "count": 1, "role": "the defect's own and the one with the most spin in HSE06", "place_Å": "0.00 0.00 0.00", "neighbours": "6 O at 1.95 to 2.00 Å", "spin_on_each_atom": {"HSE06": 0.67, "DD-PBE0": 0.614, "r²SCAN": 0.594, "PBEsol": 0.517}, "spin_in_its_sphere_in_HSE06": {"s": 0.003, "p": 0.001, "d": 0.661}, "isotropic_a_MHz": {"HSE06": 39.1, "DD-PBE0": 33.9, "r²SCAN": 37.9, "PBEsol": 21.7}, "core's_part_of_a_in_HSE06_MHz": 13.9, "axial_b_MHz": {"HSE06": 22.2, "DD-PBE0": 20.7, "r²SCAN": 18.1, "PBEsol": 18.0}, "principal_values_in_HSE06_MHz": [83.6, 17.6, 16.2], "axis_of_b_in_HSE06": "-0.14 0.14 0.98"}, {"nucleus": "¹⁷O", "count": 2, "place_Å": "-1.38 -1.38 0.00", "from_the_nearest_atom_with_the_most_spin_Å": 1.95, "neighbours": "1 Rh at 1.95 Å and 2 Ti at 1.98 to 1.99 Å", "spin_on_each_atom": {"HSE06": 0.096, "DD-PBE0": 0.1, "r²SCAN": 0.101, "PBEsol": 0.098}, "spin_in_its_sphere_in_HSE06": {"s": 0.001, "p": 0.076}, "isotropic_a_MHz": {"HSE06": -6.61, "DD-PBE0": -4.74, "r²SCAN": -11.6, "PBEsol": -2.14}, "core's_part_of_a_in_HSE06_MHz": 13.1, "axial_b_MHz": {"HSE06": -16.5, "DD-PBE0": -16.6, "r²SCAN": -16.3, "PBEsol": -15.0}, "principal_values_in_HSE06_MHz": [-39.5, 10.5, 9.18], "axis_of_b_in_HSE06": "0.70 -0.70 0.11", "quadrupole_coupling_eQVzz/h_MHz": {"HSE06": -4.49, "DD-PBE0": -4.28, "r²SCAN": -4.16, "PBEsol": -4.01}, "η_in_HSE06": 0.14}, {"nucleus": "¹⁷O", "count": 2, "place_Å": "0.91 -0.91 1.51", "from_the_nearest_atom_with_the_most_spin_Å": 1.98, "neighbours": "2 Ti at 1.93 to 1.98 Å and 1 Rh at 1.98 Å", "spin_on_each_atom": {"HSE06": 0.042, "DD-PBE0": 0.048, "r²SCAN": 0.053, "PBEsol": 0.057}, "spin_in_its_sphere_in_HSE06": {"s": 0.001, "p": 0.034}, "isotropic_a_MHz": {"HSE06": -3.87, "DD-PBE0": -3.1, "r²SCAN": -6.87, "PBEsol": -2.12}, "core's_part_of_a_in_HSE06_MHz": 5.79, "axial_b_MHz": {"HSE06": -8.38, "DD-PBE0": -8.87, "r²SCAN": -9.33, "PBEsol": -9.42}, "principal_values_in_HSE06_MHz": [-20.6, 5.49, 3.53], "axis_of_b_in_HSE06": "0.71 0.71 0.00", "quadrupole_coupling_eQVzz/h_MHz": {"HSE06": -5.01, "DD-PBE0": -4.82, "r²SCAN": -4.69, "PBEsol": -4.52}, "η_in_HSE06": 0.38}, {"nucleus": "¹⁷O", "count": 2, "place_Å": "-0.92 0.92 1.53", "from_the_nearest_atom_with_the_most_spin_Å": 2.0, "neighbours": "2 Ti at 1.90 to 1.96 Å and 1 Rh at 2.00 Å", "spin_on_each_atom": {"HSE06": 0.009, "DD-PBE0": 0.013, "r²SCAN": 0.013, "PBEsol": 0.02}, "spin_in_its_sphere_in_HSE06": {"p": 0.006}, "isotropic_a_MHz": {"HSE06": -1.27, "DD-PBE0": -1.34, "r²SCAN": -2.53, "PBEsol": -1.17}, "core's_part_of_a_in_HSE06_MHz": 1.17, "axial_b_MHz": {"HSE06": -3.23, "DD-PBE0": -3.53, "r²SCAN": -3.59, "PBEsol": -3.96}, "principal_values_in_HSE06_MHz": [-7.72, 3.16, 0.76], "axis_of_b_in_HSE06": "0.71 0.71 0.00", "quadrupole_coupling_eQVzz/h_MHz": {"HSE06": -5.2, "DD-PBE0": -5.04, "r²SCAN": -4.92, "PBEsol": -4.8}, "η_in_HSE06": 0.48}, {"nucleus": "¹⁷O", "count": 4, "place_Å": "-0.89 -3.70 1.48", "from_the_nearest_atom_with_the_most_spin_Å": 4.08, "neighbours": "3 Ti at 1.94 to 1.98 Å", "spin_on_each_atom": {"HSE06": 0.004, "DD-PBE0": 0.004, "r²SCAN": 0.005, "PBEsol": 0.006}, "spin_in_its_sphere_in_HSE06": {"p": 0.003}, "isotropic_a_MHz": {"HSE06": -0.69, "DD-PBE0": -0.64, "r²SCAN": -1.0, "PBEsol": -0.48}, "core's_part_of_a_in_HSE06_MHz": 0.52, "axial_b_MHz": {"HSE06": -0.75, "DD-PBE0": -0.85, "r²SCAN": -0.92, "PBEsol": -0.97}, "principal_values_in_HSE06_MHz": [-2.19, 0.08, 0.04], "axis_of_b_in_HSE06": "0.23 0.78 -0.58", "quadrupole_coupling_eQVzz/h_MHz": {"HSE06": 1.7, "DD-PBE0": 1.45, "r²SCAN": 1.35, "PBEsol": 1.02}, "η_in_HSE06": 0.85}, {"nucleus": "¹⁷O", "count": 4, "place_Å": "-3.70 -0.89 1.48", "from_the_nearest_atom_with_the_most_spin_Å": 4.08, "neighbours": "3 Ti at 1.94 to 1.98 Å", "spin_on_each_atom": {"HSE06": 0.003, "DD-PBE0": 0.003, "r²SCAN": 0.004, "PBEsol": 0.004}, "spin_in_its_sphere_in_HSE06": {"p": 0.002}, "isotropic_a_MHz": {"HSE06": -0.5, "DD-PBE0": -0.48, "r²SCAN": -0.75, "PBEsol": -0.39}, "core's_part_of_a_in_HSE06_MHz": 0.41, "axial_b_MHz": {"HSE06": -0.61, "DD-PBE0": -0.7, "r²SCAN": -0.74, "PBEsol": -0.8}, "principal_values_in_HSE06_MHz": [-1.73, 0.12, 0.1], "axis_of_b_in_HSE06": "0.78 0.17 -0.61", "quadrupole_coupling_eQVzz/h_MHz": {"HSE06": 1.71, "DD-PBE0": 1.45, "r²SCAN": 1.36, "PBEsol": 1.02}, "η_in_HSE06": 0.86}, {"nucleus": "⁴⁷Ti", "count": 4, "place_Å": "-2.30 -2.30 1.50", "from_the_nearest_atom_with_the_most_spin_Å": 3.58, "neighbours": "6 O at 1.92 to 1.99 Å", "spin_on_each_atom": {"HSE06": 0.0, "DD-PBE0": 0.001, "r²SCAN": 0.001, "PBEsol": 0.005}, "isotropic_a_MHz": {"HSE06": 0.66, "DD-PBE0": 0.67, "r²SCAN": 0.93, "PBEsol": 0.76}, "core's_part_of_a_in_HSE06_MHz": -0.04, "axial_b_MHz": {"HSE06": -0.05, "DD-PBE0": -0.06, "r²SCAN": -0.07, "PBEsol": -0.09}, "principal_values_in_HSE06_MHz": [0.73, 0.68, 0.56], "quadrupole_coupling_eQVzz/h_MHz": {"HSE06": -17.9, "DD-PBE0": -17.1, "r²SCAN": -17.0, "PBEsol": -15.2}, "η_in_HSE06": 0.32}], "agreement_between_methods": {"about": "Each is against HSE06. The overlap is 1 − Σ|s − s′|/Σ(|s| + |s′|) over all atoms, and is 1 where their spins are the same. The counts and the mean are over the shells above that have a principal value of 5 MHz or more in HSE06, and the mean is of the changes' sizes, in the principal value whose axis lies nearest to that of HSE06's largest.", "DD-PBE0": {"overlap_of_the_atoms'_spins": 0.94, "shells_with_the_same_sign_of_a": "4 of 4", "same_strongest_shell": true, "mean_change_in_the_largest_principal_value_percent": 6}, "r²SCAN": {"overlap_of_the_atoms'_spins": 0.92, "shells_with_the_same_sign_of_a": "4 of 4", "same_strongest_shell": true, "mean_change_in_the_largest_principal_value_percent": 18}, "PBEsol": {"overlap_of_the_atoms'_spins": 0.85, "shells_with_the_same_sign_of_a": "4 of 4", "same_strongest_shell": true, "mean_change_in_the_largest_principal_value_percent": 17}}, "host_crystal": {"space_group": "P4_2/mnm", "primitive_cell_Å": ["0.0000 0.0000 2.9532", "4.5962 0.0000 0.0000", "0.0000 4.5962 0.0000"], "supercell_matrix": [[3, 0, 2], [-3, 2, 0], [-3, 0, 2]], "nearest_image_Å": 12.8}, "run_times": ["a rough start in PBEsol or PBEsol+U, an HSE06 relaxation, and the couplings in HSE06 and then in the three other methods, in VASP (144 atoms): 8,194 s on 16 vCPUs (Intel Xeon)."]}